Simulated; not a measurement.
{"formula": "Pb2InUS6", "space_group": "R3", "property": "effective masses", "method": {"name": "r²SCAN+rVV10 without spin–orbit coupling or phonons, as the bare bands' conductivity masses, averaged over each edge's carriers at 300 K", "program": "The DFT code and BoltzTraP2 26.3.1", "known_error": "We have no test on magnets or on bands as narrow as its holes', whose masses depend strongly on the functional, and whose real carriers often hop as small polarons."}, "notes": ["A carrier's mass is the harmonic mean over directions.", "The distance to the next band is the least at one k-point, among the states within 0.1 eV of the edge.", "The moments are held in their order, which a real crystal may have lost at 300 K. Another order, even of nearly the same energy, can halve or double a heavy mass.", "Values are capped at 50 mₑ. A heavier mass is only rough, and the interpolation's noise can make it far too light.", "In reality an actinide's 5f bands are much changed by spin–orbit coupling and by correlation, which are left out, so the figures for any edge that is made of them are only a rough guide.", "The remaining notes are on the crystal's structure and ground state.", "A partly filled 5f shell has several states in r²SCAN, and a calculation can end in one that is up to 0.1 eV per atom above the lowest, with another gap and another ranking of the magnetic orders.", "The ground state's moments on uranium are the spins alone, without the orbital moments that spin–orbit coupling brings. The real moments on uranium, and their order, may be quite different, or they may vanish.", "r²SCAN puts the filled 5f levels of uranium too high and the empty ones too low, so the real gap may be much wider than r²SCAN's.", "With spin–orbit coupling a gap in r²SCAN+rVV10 is usually too narrow, so it needn't be nearer the real one than the gap without.", "r²SCAN+rVV10 can choose the wrong magnetic order, or give one to a crystal that really has none."], "caution": "Some of these results are doubtful; see the notes after them.", "structure": {"cell": {"a": 7.074, "c": 17.607}, "sites": [["Pb", "3a", 0, 0, 0], ["Pb", "3a", 0, 0, 0.497], ["In", "3a", 0, 0, 0.2144], ["U", "3a", 0, 0, 0.7108], ["S", "9b", 0.0732, 0.7245, 0.2853], ["S", "9b", 0.0775, 0.3454, 0.7865]], "relaxed_in": "r²SCAN+rVV10", "starting_structure": "a calculated one from the Alexandria database"}, "values": {"electron_mass_mₑ": 2.6, "electron_masses_by_direction_mₑ": {"in the ab plane": 1.9, "along c": 13}, "electron_density_of_states_mass_mₑ": 6.3, "effective_density_of_conduction_states_at_300_K_per_cm3": 3.9e+20, "distance_to_the_next_conduction_band_of_its_spin_eV": 0.06, "hole_mass_mₑ": "over 50", "hole_masses_by_direction_mₑ": {"in the ab plane": "over 50", "along c": "over 50"}, "hole_density_of_states_mass_mₑ": 25, "effective_density_of_valence_states_at_300_K_per_cm3": 3.1e+21, "distance_to_the_next_valence_band_of_its_spin_eV": 0.18}, "ground_state": {"method": "r²SCAN+rVV10", "program": "dft", "energy_above_hull_meV_per_atom": 62, "magnetic_order": "antiferromagnetic"}, "notes_on_the_results": {"notes": ["Holes: 1700 mₑ in the ab plane and 1400 along c, with a harmonic mean of 1600. Their density-of-states mass, with all bands and valleys, is 24.8 mₑ. At the edge's own wavevector, the next band of its spin lies 0.19 eV lower. Among the states within 0.1 eV of the edge, that vertical distance falls to about 0.18 eV.", "HSE06 puts a band edge in another valley, so the masses may differ from these.", "The gap of these bands, 1.16 eV, is well under HSE06's, 1.96, so their edges may be other states than the real ones, or have other shapes.", "The magnetic cell is twice as large as the crystal's primitive cell. That folds the bands, so the next band can be the same one, brought from another wavevector.", "The remaining notes are on the crystal's structure and ground state.", "The spins lie 7.1 Å or more apart and hardly couple, so they would be paramagnetic at all but the lowest temperatures."]}, "run_times": {"this_property": ["r²SCAN+rVV10 single point with band energies, 5 runs (20 atoms, 81 k-points, spin-polarised): from 39 s (bands at 20 k-points) to 6.2 min (bands at 320 k-points) on 16 vCPUs (Intel Xeon), summing to 18 min.", "BoltzTraP2, band interpolation and Boltzmann transport (20 atoms, 18 bands, 417 irreducible k-points): 10 s on 4 vCPUs (AMD EPYC).", "Together these used 4.9 vCPU-hours."]}}